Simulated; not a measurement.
{"formula": "CoP3", "space_group": "Im-3", "property": "relaxed structure and ground state", "method": {"name": "r²SCAN", "program": "ABINIT 10.8.3", "in_general": "The crystal is relaxed with density functional theory in ABINIT, a plane-wave PAW code, using r²SCAN, a meta-GGA functional, with spin. DFT starts from a learned potential's guess (PET-MAD or PET-OMat) where that lies near the starting structure, and from the starting structure too where the guess goes far. A few collinear magnetic orders are tried wherever a moment survives, and the relaxation keeps the starting symmetry unless such an order lowers it. All this is at 0 K, for perfectly ordered crystals, without zero-point energy, spin–orbit coupling, a Hubbard U or long-range dispersion forces. ABINIT's PAW files are the JTH set, which was made with PBE.", "caveats": ["r²SCAN puts the magnetic metals Cr, Fe and Co too low in energy beside many of their compounds, so one that has been made can seem unstable, most of all where that element is among its competing phases. In our tests, the formation energies of CoSb, Co₂P, Zr₂Co, HfCo₂, FeGe, FeSi and Cr₃Si lay about 0.1 to 0.2 eV per atom above measured ones, but those of Pt's alloys with Cr or Fe (CrPt₃, FePt, FePt₃ and Fe₃Pt) lay about as far below."]}, "notes": ["r²SCAN puts the magnetic metals Cr, Fe and Co too low in energy beside many of their compounds, so one that has been made can seem unstable, most of all where that element is among its competing phases. In our tests, the formation energies of CoSb, Co₂P, Zr₂Co, HfCo₂, FeGe, FeSi and Cr₃Si lay about 0.1 to 0.2 eV per atom above measured ones, but those of Pt's alloys with Cr or Fe (CrPt₃, FePt, FePt₃ and Fe₃Pt) lay about as far below."], "values": {"volume_Å3_per_atom": 14.27, "density_g_per_cm3": 4.42, "formation_energy_eV_per_atom": -0.502, "band_gap_eV": 0.0, "magnetic_order": "none"}, "structure": {"cell": {"a": 7.701}, "sites": [["Co", "8c", 0.25, 0.25, 0.25], ["P", "24g", 0, 0.1453, 0.3481]], "relaxed_in": "r²SCAN", "starting_structure": "a measured one from the Crystallography Open Database", "before_relaxation": {"space_group": "Im-3", "cell": {"a": 7.711}, "sites": [["Co", "8c", 0.25, 0.25, 0.25], ["P", "24g", 0, 0.1451, 0.349]]}}, "measured": ["Measured at an unlisted temperature: a = 7.711 Å (Jeitschko et al., Zeitschrift für anorganische und allgemeine Chemie 626, 1112, 2000; COD 1526482). The relaxed volume is 0.4% smaller. In the measured cell, the relaxed fractional coordinates put every atom within 0.01 Å of its measured place."], "notes_on_the_results": {"notes": ["Relaxed CoP₃: space group Im-3, 16 atoms in the primitive cell, 14.27 Å³ per atom, 4.42 g/cm³", "Neighbours: Co has 6 P at 2.22 Å [CoP₆ octahedron, angles 84 to 96°]. P has 2 Co at 2.22 Å and 2 P at 2.24 and 2.34 Å. The shortest Co–Co distance is 3.85 Å.", "Formation energy: −0.502 eV per atom, from ferromagnetic fcc Co (space group Fm-3m, lower in r²SCAN than its usual form) and black P (space group Cmce; measured enthalpies start from red P or else from white P, which lies higher).", "Magnetism: no moments. No lower state came from starting with parallel spins.", "Band gap (r²SCAN): none, as the valence and conduction bands overlap, by at least 0.08 eV. The density of states at the Fermi level, averaged over about 0.1 eV, is under 0.02 per eV per atom."]}, "run_times": {"this_calculation": ["ABINIT, r²SCAN single point, 5 runs (16 atoms): from 2.8 min (5×5×5 k-mesh, light settings) to 7.0 min (5×5×5 k-mesh, spin-polarised, light settings) on 16 vCPUs (AMD EPYC), summing to 24 min.", "The learned potential PET-OMat, finite-difference Hessian to precondition DFT's relaxation (16 atoms): 10 s on 4 vCPUs (Intel Xeon).", "ABINIT, r²SCAN relaxation (16 atoms, 5×5×5 k-mesh, 3 steps): 6.4 min on 16 vCPUs (AMD EPYC).", "ABINIT, r²SCAN single point with band energies (16 atoms, 6×6×6 k-mesh, bands at 162 k-points): 12 min on 16 vCPUs (AMD EPYC).", "Together these used 11 vCPU-hours."]}}